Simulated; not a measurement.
{"formula": "NaWO3", "space_group": "Pm-3m", "property": "phonon-limited electrical resistivity", "method": {"name": "An attempt at harmonic phonons and their coupling to the electrons by linear response in PBEsol, with spin–orbit coupling", "program": "dft", "known_error": "In our tests on 16 heavy metals it gave 0.6 to 1.3 times the measured resistivities, and typically 0.85 times."}, "notes": ["It's in PBEsol since we don't run r²SCAN's linear response with spin–orbit coupling."], "values": {"resistivity_300K_microohm_cm": null}, "structure": {"cell": {"a": 3.876}, "sites": [["Na", "1a", 0, 0, 0], ["W", "1b", 0.5, 0.5, 0.5], ["O", "3c", 0, 0.5, 0.5]], "relaxed_in": "r²SCAN", "starting_structure": "a calculated one from the Materials Project"}, "ground_state": {"method": "r²SCAN", "program": "dft", "energy_above_hull_meV_per_atom": 4, "magnetic_order": "none"}, "notes_on_the_results": {"notes": ["No value is given. In PBEsol it has an imaginary harmonic phonon, of 7.2i meV at q = (0.5, 0.5, 0) in the reciprocal axes of the cell that is given. The crystal may distort, or be held by its atoms' own motion, or the functional may be wrong. In that phonon, O has 100% of the atoms' mean square displacement. Of the mean square motion between O and its nearest neighbours (W), nearly all is across the bonds. There were 2 runs, in which the phonons' mesh, the k-points and the Fermi surface's mesh stood for supercells of the following widths. At 12, 35 and 101 Å, some phonons came out imaginary between the calculated wavevectors. At 13, 40 and 121 Å, a calculated phonon was imaginary, at 7.2i meV.", "The run wasn't on the structure given, but on the one to which it relaxes again in PBEsol without spin–orbit coupling."]}, "run_times": {"this_property": ["PBEsol single point, 2 runs (5 atoms): 6 s (256 k-points) and 6 s (1,458 k-points) on 4 vCPUs (Intel Xeon).", "PBEsol relaxation (5 atoms, 686 k-points, 5 steps): 8 s on 4 vCPUs (Intel Xeon).", "PBEsol+SOC DFPT electron–phonon coupling with its ground state, Boltzmann resistivity and Eliashberg equations, completed despite an imaginary phonon (5 atoms, 9×9×9 k-mesh, 3×3×3 q-mesh, 26×26×26 fine k- and q-mesh): 12 min on 60 vCPUs (Intel Xeon).", "PBEsol+SOC DFPT electron–phonon coupling with its ground state, Boltzmann resistivity and Eliashberg equations, stopped early after an imaginary phonon (5 atoms, 864 k-points, 32-point q-mesh): 91 s on 60 vCPUs (Intel Xeon).", "Together these used 14 vCPU-hours."]}}